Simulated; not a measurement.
{"series": "one dangling bond's passivants (at H129, a dangling bond on O, backed by one Si) in a stack of SiO₂ on Si(110), by the passivant", "what_changes": "the passivant", "about": "These values are gathered from the members' own records, and the series may have further members that aren't given here. A pair of members is compared in the methods that have both. The methods disagree on it if two put it in opposite orders, each by more than any stated margin, and it's otherwise too close to tell if one is within that margin. Signs are counted likewise. A percentage is null where the mean size is within the margin. Agreement between methods doesn't show that they're right.", "quantities": [{"quantity": "the energy that passivation takes up, in eV, with atoms exchanged with their elements and the Fermi level at mid-gap in Si", "methods_and_checks": ["Plane-wave PAW DFT, with waves that fade out about a cutoff of 510 eV and end at 561, the one k-point (¼, ¼, ¼) and 0.01 eV of Gaussian smearing. The meta-GGA r²SCAN and the screened hybrid HSE06 each relaxed all the atoms, at a fixed lattice. The learned potential PET-MAD proposed the forms. Each defect is in its lowest held charge, and a group such as OH is whole unless a note says otherwise. A layer's band edges are calculated apart, in the same functional on a k-mesh, and lined up by the potential at its inner atoms. They are the bulk material's, and lack a thin layer's confinement, though a monolayer's are those of the lone sheet. A crystal's have r²SCAN's shift from spin–orbit coupling, which nothing else has, and a glass's lie in the tails of its bands. Against 10 measured activation energies of H₂'s reaction with dangling bonds and of the H's loss, with zero-point terms, HSE06 was 0.35 eV off on average (16% of their size). That missed our marks, but beat predicting no change between like cases. The others' mean misses were: HISS 0.36 eV (17%), r²SCAN 0.39 eV (18%). At the Si and Ge of a channel, its barriers counted from H₂ in the gas were on average 0.33 eV too low (21%), and its energies to free an H atom 0.48 eV too high (18%). Some of the measured barriers count from H₂ dissolved in the oxide, which could move that first error by 0.1 eV (6%) either way. Those are all in Si, SiGe, SiC or SiO₂, and no other material's, passivant's or step's energy was checked. r²SCAN's anharmonic X–H stretches were on average 2.6% from 12 measured ones, some of them on free surfaces. That failed our check, as it did no better between like cases than predicting no change. Against 10 measured levels of dangling bonds at Si and SiC under SiO₂, HSE06 was 0.58 eV off on average (28% of the gap). That failed our check, as it did no better between like cases than predicting no change. On Si its +1/0 levels were on average 0.31 eV too low (28%), and its 0/−1 levels 0.13 eV too high (12%). On SiC those of a C adatom over a second-layer C, which may not be the measured centre, were 2.01 eV too high (62%). Against 46 measured levels of main-group defects in bulk crystals, placed in the middle of such stacks' channels, HSE06 gave a value for 43, and was 0.13 eV off on average (7% of the gap). That missed our marks, but beat predicting no change between like cases. Against 24 measured levels of transition metals placed likewise, HSE06 was 0.18 eV off on average (13% of the gap). That passed our check. Against 9 measured levels in insulators, which are less surely assigned, HSE06 gave a value for 7, and was 0.54 eV off on average (8% of the insulator's calculated gap), mostly too low. That missed our marks, but beat predicting no change between like cases. Against 36 measured valence offsets at insulators, HSE06 was 0.73 eV off on average (36% of their size), mostly too low. That missed our marks, but beat predicting no change between like cases. HSE06's isotropic hyperfine couplings were a median of 22% from 9 measured ones. That missed our marks, but beat predicting no change between like cases. For SiO₂ on Si(110), the HSE06 barrier for holes from Si into amorphous SiO₂, as a mean over its interfaces, is 0.91 eV (20%) under the median of 4 laboratories' measurements. For SiO₂ on Si(110), the HSE06 barrier for electrons from the valence edge of Si into amorphous SiO₂, as a mean over its interfaces, is 0.33 eV (8%) under the median of 2 laboratories' measurements."], "members": [{"member": "Cl in place of the O", "note": "At mid-gap HSE06 has the charge −1 when bare, and 0 with the passivant.", "HSE06": -0.38, "HISS": -0.41, "r²SCAN": -0.32}, {"member": "F in place of the O", "note": "At mid-gap HSE06 has the charge −1 when bare, and 0 with the passivant.", "HSE06": -2.91, "HISS": -3.07, "r²SCAN": -2.75}, {"member": "H", "note": "At mid-gap HSE06 has the charge −1 when bare, and 0 with the passivant.", "HSE06": -2.23, "HISS": -2.4, "r²SCAN": -2.04}], "agreement": {"margin": 0.05, "all methods": {"on_each_member's_sign": {"agree": 3, "disagree": 0}, "on_each_pair's_order": {"agree": 3, "disagree": 0}}, "HISS against HSE06": {"on_each_member's_sign": {"agree": 3, "disagree": 0}, "on_each_pair's_order": {"agree": 3, "disagree": 0}, "mean_difference": -0.12, "mean_absolute_difference_as_percent_of_the_mean_size": 6.5, "mean_absolute_difference_in_changes_between_members_as_percent_of_their_mean_size": 5.5}, "r²SCAN against HSE06": {"on_each_member's_sign": {"agree": 3, "disagree": 0}, "on_each_pair's_order": {"agree": 3, "disagree": 0}, "mean_difference": 0.137, "mean_absolute_difference_as_percent_of_the_mean_size": 7.4, "mean_absolute_difference_in_changes_between_members_as_percent_of_their_mean_size": 5.1}}}]}